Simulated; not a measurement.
{"formula": "VNiAl2", "space_group": "P4/mmm", "property": "plasma frequency and Fermi velocity", "method": {"name": "r²SCAN", "program": "The DFT code and BoltzTraP2 26.3.1", "known_error": "In our tests on 28 metals, its plasma frequencies missed the measured ones by 13% in the median and were mostly too high, most of all in the magnets Fe and FeSn, at 1.7 and 2.6 times the measured."}, "notes": ["BoltzTraP2 interpolated the bands from 469 irreducible k-points. The sums over the Fermi surface are at 300 K, without spin–orbit coupling. The plasma frequency is Drude's, unscreened. All electrons are taken to have one mean free path λ, which isn't calculated. Correlations that make electrons heavier are left out.", "These are the figures of the magnetic order that is given, and can change much with that order.", "The remaining notes are on the crystal's structure and ground state.", "r²SCAN can give a metal moments that are too large, or that the real one lacks, and can choose the wrong order."], "caution": "The crystal's structure or ground state is in some doubt; see the notes after the results.", "values": {"plasma_frequency_eV": 3.09, "rms_fermi_velocity_1e5_m_per_s": 3.23, "resistivity_times_mean_free_path_1e-16_ohm_m2": 18.1, "lowest_plasma_frequency_eV": 3.05, "highest_plasma_frequency_eV": 3.18, "resistivity_times_mean_free_path_along_best_axis_1e-16_ohm_m2": 18.0, "resistivity_times_mean_free_path_along_worst_axis_1e-16_ohm_m2": 18.1}, "structure": {"cell": {"a": 3.99, "c": 3.331}, "sites": [["V", "1a", 0, 0, 0], ["Ni", "1c", 0.5, 0.5, 0], ["Al", "2e", 0, 0.5, 0.5]], "relaxed_in": "r²SCAN", "starting_structure": "a calculated one from the Alexandria database"}, "ground_state": {"method": "r²SCAN", "program": "dft", "energy_above_hull_meV_per_atom": 89, "magnetic_order": "antiferromagnetic"}, "notes_on_the_results": {"notes": ["The plasma frequency is 3.05 eV in the ab plane and 3.18 along c, with a root mean square of 3.09. On their own k-mesh, these sums have 0.46 states per eV and atom at the Fermi level.", "The resistivity times λ is 18.1 × 10⁻¹⁶ Ω m² in the ab plane and 18.0 along c, with a harmonic mean of 18.1.", "The remaining notes are on the crystal's structure and ground state.", "Another structure of this formula, one built by analogy with a form of MnNiAl₂, in space group P4/mmm too but with its atoms arranged differently, lies 77 meV per atom below the crystal."]}, "run_times": {"this_property": ["r²SCAN single point with band energies, 5 runs (8 atoms, 882 k-points, spin-polarised): from 13 s (bands at 80 k-points) to 25 s (bands at 469 k-points) on 16 vCPUs (Intel Xeon), summing to 1.7 min.", "BoltzTraP2, band interpolation and Boltzmann transport, 3 runs (8 atoms, 10 bands): from 5 s (80 irreducible k-points) to 10 s (469 irreducible k-points) on 4 vCPUs (AMD EPYC), summing to 22 s.", "Together these used 29 vCPU-minutes."]}}